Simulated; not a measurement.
{"title": "Dissociative adsorption, on bare Cu(111): SiHMe₃ dissociates at its bond to H", "sort": "dissociative adsorption", "process": "Steps of this sort occur in chemical vapour and atomic layer deposition. These molecules and this surface are one of many combinations that were calculated for comparison, and need not be a working process.", "equation": "SiHMe₃ → SiMe₃* + H*", "notation": "A star marks what is bound to the surface. Me is methyl.", "surface": "bare Cu(111)", "molecules": ["SiHMe₃, trimethylsilane"], "series": [{"series": "on several surfaces: SiHMe₃ dissociates at its bond to H", "what_changes": "the surface", "here": "bare Cu(111)"}, {"series": "on bare Cu(111): SiMe₃L dissociates at its bond to L", "what_changes": "the ligand L", "here": "H"}, {"series": "on bare Cu(111): a precursor of Si dissociates at its bond to H", "what_changes": "the rest of the precursor", "here": "SiHMe₃"}], "method": {"slab": "The slab was cut from the bulk crystal, with 4 atomic layers. The lowest 2 are held at the bulk's places. The cell has r²SCAN+rVV10's own lattice constants. For this record DFT relaxed all but the 32 held atoms of the slab's 64 (Cu₆₄), in a periodic cell of 10.07 by 10.07 Å at 120° (0.88 nm²) that is 25 Å high.", "dft": "Plane-wave PAW DFT in our DFT code, with a cutoff of 510 eV (around which the plane waves fade out), a 4×4 mesh of k-points shifted from Γ by 0.5 and 0.5 of a step, Gaussian smearing of 0.2 eV and a dipole correction. Each gas is one molecule in a box, at the same cutoff. Structures were converged on r²SCAN+rVV10's own forces, to 0.03 eV/Å unless a doubt says otherwise, by our optimiser, in which a learned potential only chooses the next point. Each energy is then a single point with a search for lower electronic states, magnetic ones included. The values in rev-vdW-DF2 and RPBE are such single points on r²SCAN+rVV10's structures, and not those methods' own minima or saddles. RPBE has no dispersion term, so can put a state that dispersion binds, as it does a large adsorbed molecule, far too high.", "search": "Paths were searched with the potential PET-MAD (PET-MAD-S 1.6, learned from r²SCAN without spin), with D3(BJ) added. From 3 choices of reacting atoms it relaxed 205 poses with the bonds half made, tried to climb from 29 of them to saddles, and drove the bonds from 20 other starts, and found 23 paths, repeats included. The choices were of these sorts: over one Cu atom; with the molecule's Si brought to a Cu atom bonded to nine Cu, and its H to a Cu atom bonded to nine Cu; with only the ligand brought to a Cu atom bonded to nine Cu. A second learned potential made 146 further searches for saddles and relaxed 200 poses of the adsorbed gas. The path that is given began as the second potential's proposal. 10 of the lowest paths were then tried in DFT. The record gives one that runs downhill from the gas if there is one, and otherwise the lowest, preferring those without side reactions. Each saddle has a negative curvature in DFT, and was followed down on both sides. A lower path, or another reaction altogether, may exist. Any barrier between the gas and the path's start wasn't searched for in DFT.", "zero_point_terms": "They are harmonic, from the vibrations of 15 atoms at and around the reacting bonds, with all the others held. Each is for r²SCAN+rVV10's own states, and needn't suit a method whose value is between others.", "warnings": "The optimiser's points go through the program's interface for dynamics, which can warn of a trajectory's energy whenever the search jumps to an unrelated structure. A real change of electronic state at a given structure shows against its single point, and is then listed as a doubt."}, "known_errors": ["This sort of step missed our check against measurements. Against 10 barriers from the gas to the dissociation of H₂, CH₄ and NH₃ on elemental metals, derived from experiments, r²SCAN+rVV10 was off by 0.34 eV on average (55% of their mean size), and too low in 9. Of 24 differences over 0.3 eV between those cases, r²SCAN+rVV10 had the right sign in 24, and was off by 0.26 eV (35%) on average. Most of the references are for a rigid face, where ours relaxes. That of H₂ on Ru is on the way in from the gas, where ours is a later saddle. No precursor was checked.", "In 97 random steps of this kind, searched with one potential, a second search with twice the tries found a path more than 0.1 eV lower, or one with no barrier, in 16, where barriers averaged 0.9 eV. Three slower ones hadn't ended, and neither search can find a mechanism that wasn't among its routes.", "On our structures, mostly of non-metals, VASP's single points repeated 133 of r²SCAN+rVV10's barriers to 0.008 eV on average (1% of their mean size), and 159 reaction energies to 0.012 eV (1%). A finer k-mesh moved such values by under 0.01 eV on average (under 1%), and by 0.17 eV at most.", "Energies are electronic ones, extrapolated to no smearing, with no zero-point, thermal or entropy terms and no spin–orbit coupling. They hold for this slab and coverage, and the slab's size wasn't varied for this case."], "reacting_bonds": {"site_and_mechanism": "over one Cu atom", "bonds_to_break": ["Si65–H66"], "pairs_that_the_search_drew_together": ["Si65–Cu60", "H66–Cu60"]}, "outcome": "One saddle was found on the path.", "values": [{"quantity": "barrier", "definition": "The energy of the saddle less that of the path's start.", "eV": {"r²SCAN+rVV10": 0.16, "rev-vdW-DF2": 0.27, "RPBE": 0.52}, "agreement": "The slab's 2 methods with dispersion span 0.11 eV, or 69% of r²SCAN+rVV10's value.", "zero_point_term_to_add_eV": {"r²SCAN+rVV10": -0.05}}, {"quantity": "saddle's energy from the gas", "definition": "The energy of the saddle less that of the reactants apart. It's negative where the saddle lies below the gas's level.", "eV": {"r²SCAN+rVV10": -0.52, "rev-vdW-DF2": -0.24, "RPBE": 0.78}, "agreement": "The slab's 2 methods with dispersion agree on the sign, and span 0.28 eV, or 54% of r²SCAN+rVV10's value. RPBE, without dispersion, has the opposite sign to r²SCAN+rVV10.", "zero_point_term_to_add_eV": {"r²SCAN+rVV10": -0.07}}, {"quantity": "reverse barrier", "definition": "The energy of the saddle less that of the path's end.", "eV": {"r²SCAN+rVV10": 0.56, "rev-vdW-DF2": 0.44, "RPBE": 0.36}, "agreement": "The slab's 2 methods with dispersion span 0.12 eV, or 21% of r²SCAN+rVV10's value.", "zero_point_term_to_add_eV": {"r²SCAN+rVV10": -0.03}}, {"quantity": "largest rise", "definition": "Each method's own largest rise from one state to a later one, between the reactants and the products, among the states that it calculated. In r²SCAN+rVV10 it's from the path's start to the saddle.", "eV": {"r²SCAN+rVV10": 0.16, "rev-vdW-DF2": 0.27, "RPBE": 0.78}, "agreement": "The slab's 2 methods with dispersion span 0.11 eV, or 69% of r²SCAN+rVV10's value.", "zero_point_term_to_add_eV": {"r²SCAN+rVV10": -0.05}}, {"quantity": "adsorption energy", "definition": "The energy of the path's start less that of the reactants apart. It's negative where the gas binds, before it reacts. Only places near the reacting sites were searched.", "eV": {"r²SCAN+rVV10": -0.68, "rev-vdW-DF2": -0.51, "RPBE": 0.26}, "agreement": "The slab's 2 methods with dispersion agree on the sign, and span 0.17 eV, or 25% of r²SCAN+rVV10's value. RPBE, without dispersion, has the opposite sign to r²SCAN+rVV10.", "zero_point_term_to_add_eV": {"r²SCAN+rVV10": -0.01}}, {"quantity": "reaction energy", "definition": "The energy of the path's end less that of the reactants apart. It's negative where the step releases energy. The product is the minimum in which this path ends, and may not be the lowest.", "eV": {"r²SCAN+rVV10": -1.07, "rev-vdW-DF2": -0.69, "RPBE": 0.42}, "agreement": "The slab's 2 methods with dispersion agree on the sign, and span 0.38 eV, or 36% of r²SCAN+rVV10's value. RPBE, without dispersion, has the opposite sign to r²SCAN+rVV10.", "zero_point_term_to_add_eV": {"r²SCAN+rVV10": -0.04}}], "rate_constants": {"about": "log₁₀ of rates in s⁻¹ over one saddle at one site, by harmonic transition-state theory. Each takes its method's energies, and r²SCAN+rVV10's quantum vibrations of the atoms that the zero-point terms cover, with those under 50 cm⁻¹ raised to that. The spread is that of the methods with dispersion. It isn't the whole error, since tunnelling, other paths, anharmonic motion and the other atoms' entropy are left out. None is given where a barrier is too low for the theory, or from a molecule that the method binds by under 3kT. They haven't been checked against measurements, and aren't rates of growth or etching.", "tables": [{"of": "From the gas over the saddle. It's for a free site and an ideal gas at 1 Torr, and holds while adsorbed molecules mostly desorb again. None is given where they would mostly fill the site.", "rates": [{"celsius": 100, "log10_per_second": {"r²SCAN+rVV10": null, "rev-vdW-DF2": 4.6, "RPBE": -9.2}}, {"celsius": 200, "log10_per_second": {"r²SCAN+rVV10": null, "rev-vdW-DF2": 3.9, "RPBE": -7.0}}, {"celsius": 300, "log10_per_second": {"r²SCAN+rVV10": null, "rev-vdW-DF2": 3.4, "RPBE": -5.6}}, {"celsius": 400, "log10_per_second": {"r²SCAN+rVV10": null, "rev-vdW-DF2": 3.2, "RPBE": -4.5}}]}, {"of": "From the path's start over the saddle. The molecule can desorb instead, so this doesn't rank gases by how readily they react.", "rates": [{"celsius": 100, "log10_per_second": {"r²SCAN+rVV10": 10.2, "rev-vdW-DF2": 8.7, "RPBE": null}, "spread_in_decades": 1.5}, {"celsius": 200, "log10_per_second": {"r²SCAN+rVV10": 10.5, "rev-vdW-DF2": 9.3, "RPBE": null}, "spread_in_decades": 1.2}, {"celsius": 300, "log10_per_second": {"r²SCAN+rVV10": 10.7, "rev-vdW-DF2": 9.7, "RPBE": null}, "spread_in_decades": 1.0}, {"celsius": 400, "log10_per_second": {"r²SCAN+rVV10": 10.8, "rev-vdW-DF2": 10.0, "RPBE": null}, "spread_in_decades": 0.8}]}, {"of": "Backwards from the path's end over the saddle.", "rates": [{"celsius": 100, "log10_per_second": {"r²SCAN+rVV10": 5.7, "rev-vdW-DF2": 7.3, "RPBE": 8.3}, "spread_in_decades": 1.6}, {"celsius": 200, "log10_per_second": {"r²SCAN+rVV10": 7.3, "rev-vdW-DF2": 8.5, "RPBE": 9.3}, "spread_in_decades": 1.2}, {"celsius": 300, "log10_per_second": {"r²SCAN+rVV10": 8.3, "rev-vdW-DF2": 9.3, "RPBE": 10.0}, "spread_in_decades": 1.0}, {"celsius": 400, "log10_per_second": {"r²SCAN+rVV10": 9.0, "rev-vdW-DF2": 9.9, "RPBE": 10.5}, "spread_in_decades": 0.9}]}]}, "notes": ["A separate search over sites and conformers found no product of this equation alone that lies more than 0.05 eV below this path's."], "states": {"about": "All of these are r²SCAN+rVV10's, unless a key names another method. An atom's number is its place in the cell, and a bonded neighbour is any atom within about 1.3 times the sum of the covalent radii, which at a saddle can be a mere contact. Energies count from the surface before the step, with any arriving gas far away. An imaginary wavenumber is from DFT's curvature along a direction that the optimiser's model gave, so its size is a lower limit. Where a molecule has no bound empty level, its LUMO is a state of its box. A d band's centre is taken from 10 eV below the Fermi level to 5 eV above. The dipole is the whole cell's, and is positive where its positive end is on top.", "in_order": [{"state": "the surface before the step", "is": "a minimum", "bonded_neighbours_Å": {"Cu60": "9 Cu at 2.50 to 2.52"}, "bader_charges_e": {"Cu60": -0.03}, "work_function_eV": 4.93, "d_band_centres_from_the_fermi_level_eV": {"Cu60": -2.64}, "dipole_e_Å": 0.0}, {"state": "the arriving gas", "is": "a molecule of SiC₃H₁₀", "lengths_Å": {"Si65–H66": 1.49}, "bonded_neighbours_Å": {"Si65": "H66 1.49, C71 1.87, C75 1.87, C67 1.87", "H66": "Si65 1.49"}, "bader_charges_e": {"Si65": 2.9, "H66": -0.72}, "homo_lumo_gap_eV": {"r²SCAN+rVV10": 7.37}}, {"state": "the path's start", "is": "a minimum", "energy_eV": -0.68, "lengths_Å": {"Si65–H66": 1.54, "Si65–Cu60": 3.16, "H66–Cu60": 1.69}, "bonded_neighbours_Å": {"Cu60": "H66 1.69, 9 Cu at 2.52 to 2.54", "Si65": "H66 1.54, C75 1.86, C71 1.86, C67 1.86", "H66": "Si65 1.54, Cu60 1.69"}, "bader_charges_e": {"Cu60": 0.06, "Si65": 2.87, "H66": -0.66, "sum over the atoms from the gas": 0.05}, "work_function_eV": 3.95, "dipole_e_Å": 0.48}, {"state": "the saddle", "is": "a saddle", "energy_eV": -0.52, "lengths_Å": {"Si65–H66": 1.82, "Si65–Cu60": 2.52, "H66–Cu60": 1.61}, "imaginary_wavenumber_per_cm": 203, "bonded_neighbours_Å": {"Cu60": "H66 1.61, 9 Cu at 2.51 to 2.59, Si65 2.52", "Si65": "H66 1.82, C71 1.87, C67 1.87, C75 1.88, Cu60 2.52", "H66": "Cu60 1.61, Si65 1.82"}, "bader_charges_e": {"Cu60": -0.01, "Si65": 2.6, "H66": -0.45, "sum over the atoms from the gas": 0.01}, "work_function_eV": 4.03, "dipole_e_Å": 0.44}, {"state": "the path's end", "is": "a minimum", "energy_eV": -1.07, "lengths_Å": {"Si65–H66": 4.45, "Si65–Cu60": 3.58, "H66–Cu60": 1.73}, "bonded_neighbours_Å": {"Cu60": "H66 1.73, 9 Cu at 2.50 to 2.54", "Si65": "C75 1.90, C67 1.90, C71 1.90, Cu64 2.57, Cu61 2.57, Cu49 2.64", "H66": "Cu60 1.73, Cu56 1.73, Cu55 1.73"}, "bader_charges_e": {"Cu60": 0.09, "Si65": 2.15, "H66": -0.31, "sum over the atoms from the gas": -0.28}, "work_function_eV": 4.33, "dipole_e_Å": 0.3, "other_bonds_since_the_reactants": "Cu49–Si65, Cu55–H66, Cu56–H66, Cu61–Si65 and Cu64–Si65 formed"}]}, "structures": {"about": "Positions in Å of the reacting groups and the atoms that hold them, with the vacuum along +z. The slab is periodic in its plane, so two bonded atoms may be printed a cell apart. The minima and saddles are r²SCAN+rVV10's.", "the path's start": "Cu49 10.06 5.82 12.13; Cu55 5.01 1.44 12.12; Cu56 3.74 3.64 12.12; Cu60 6.29 3.64 12.18; Cu61 7.55 5.84 12.12; Cu64 8.82 3.64 12.12; Si65 6.31 3.66 15.35; H66 6.02 3.48 13.85; C67 6.37 1.91 15.99; H68 5.44 1.38 15.77; H69 6.54 1.89 17.07; H70 7.19 1.36 15.51; C71 4.85 4.64 15.97; H72 3.91 4.12 15.75; H73 4.82 5.62 15.49; H74 4.91 4.79 17.05; C75 7.92 4.56 15.55; H76 8.75 4.01 15.09; H77 7.89 5.55 15.09; H78 8.16 4.69 16.61", "the saddle": "Cu49 10.07 5.82 12.13; Cu55 5.02 1.44 12.15; Cu56 3.75 3.64 12.15; Cu60 6.31 3.65 12.24; Cu61 7.55 5.83 12.13; Cu64 8.81 3.64 12.13; Si65 6.11 3.54 14.75; H66 5.22 3.03 13.25; C67 6.18 1.81 15.45; H68 5.27 1.25 15.23; H69 6.29 1.86 16.53; H70 7.02 1.25 15.04; C71 4.66 4.49 15.44; H72 3.71 4.00 15.22; H73 4.62 5.51 15.04; H74 4.76 4.56 16.53; C75 7.69 4.43 15.23; H76 8.59 3.92 14.87; H77 7.72 5.46 14.87; H78 7.72 4.45 16.33", "the path's end": "Cu49 10.04 5.81 12.19; Cu55 5.02 1.46 12.19; Cu56 3.77 3.64 12.19; Cu60 6.27 3.63 12.17; Cu61 7.56 5.80 12.20; Cu64 8.80 3.67 12.19; Si65 8.73 5.05 14.36; H66 5.02 2.92 13.13; C67 8.70 3.32 15.14; H68 7.79 2.76 14.90; H69 8.73 3.47 16.22; H70 9.56 2.70 14.86; C71 7.26 5.94 15.14; H72 6.30 5.48 14.89; H73 7.21 7.00 14.87; H74 7.40 5.87 16.22; C75 10.26 5.88 15.12; H76 11.19 5.38 14.87; H77 10.35 6.93 14.85; H78 10.12 5.82 16.21"}, "run_times": ["search for the step's paths with the learned potential PET-MAD and D3(BJ) (78 atoms): 1,098 s on 16 vCPUs (AMD EPYC).", "first guesses at the step's saddles with the learned potential PET-MAD and D3(BJ) (78 atoms): 241 s on 16 vCPUs (AMD EPYC).", "searches for saddles and their ends with a learned potential, and not DFT, 3 runs (78 atoms): 11 to 136 s each on one shared H100.", "turning groups about their bonds, with no energies: 3 s on 4 vCPUs (AMD EPYC).", "relaxations with a learned potential, and not DFT, 2 runs (78 atoms): 14 to 28 s each on one shared H100.", "checks of the proposed structures with the learned potential PET-MAD and D3(BJ), 2 runs (78 atoms): 15 to 58 s each on 8 vCPUs (Intel Xeon).", "r²SCAN+rVV10 relaxation in our DFT code, with the learned potential PET-MAD choosing the steps, 8 runs (64 to 78 atoms): 72 to 1,123 s each on 16 vCPUs (AMD EPYC, Intel Xeon).", "r²SCAN+rVV10 single point in our DFT code, with a search for lower electronic states, 11 runs (64 to 78 atoms): 537 to 1,622 s each on 16 vCPUs (AMD EPYC, AMD EPYC 9755, Intel Xeon).", "r²SCAN+rVV10 relaxation of a molecule in our DFT code, with the learned potential PET-MAD choosing the steps (14 atoms): 23 s on 8 vCPUs (AMD EPYC).", "r²SCAN+rVV10 single point of a molecule in our DFT code, with a search for lower electronic states (14 atoms): 24 s on 8 vCPUs (AMD EPYC).", "r²SCAN+rVV10 search for saddles and their ends in our DFT code, with the learned potential PET-MAD choosing the steps (78 atoms): 5,364 s on 16 vCPUs (AMD EPYC).", "search for the lowest product with the learned potential PET-MAD and D3(BJ) (78 atoms): 248 s on 16 vCPUs (Intel Xeon).", "rev-vdW-DF2 single point of a molecule in our DFT code, with a search for lower electronic states (14 atoms): 39 s on 8 vCPUs (Intel Xeon).", "RPBE single point of a molecule in our DFT code, with a search for lower electronic states (14 atoms): 25 s on 8 vCPUs (Intel Xeon).", "rev-vdW-DF2 single point in our DFT code, with a search for lower electronic states (64 atoms): 382 s on 16 vCPUs (AMD EPYC).", "RPBE single point in our DFT code, with a search for lower electronic states (64 atoms): 287 s on 16 vCPUs (AMD EPYC).", "rev-vdW-DF2 single points on 3 structures in our DFT code, with a search for lower electronic states (78 atoms): 1,105 s on 16 vCPUs (AMD EPYC).", "RPBE single points on 3 structures in our DFT code, with a search for lower electronic states (78 atoms): 1,208 s on 16 vCPUs (AMD EPYC).", "r²SCAN+rVV10 force constants by finite differences in our DFT code, 4 runs (64 to 78 atoms): 233 to 8,996 s each on 16 vCPUs (AMD EPYC, Intel Xeon, Intel Xeon Platinum 8259CL).", "r²SCAN+rVV10 force constants by finite differences in our DFT code (14 atoms): 461 s on 8 vCPUs (Intel Xeon)."]}